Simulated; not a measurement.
{"formula": "Li6Ce2UN6", "space_group": "P-31m", "property": "electric field gradients and quadrupole couplings", "method": {"name": "r²SCAN", "program": "dft", "known_error": "In our tests on 74 crystals, none a known magnet or with a U, 83 quadrupole couplings lay typically 10% from the measured ones, but small ones can be far off, and in four salts with nearly degenerate d orbitals Fe's Mössbauer splittings were mostly 1.6 to 3 times too large."}, "notes": ["The gradients are for atoms at rest. Vzz is the tensor's principal value of largest size. A coupling is the size of eQVzz/h, for the isotope's tabulated quadrupole moment Q (Stone, IAEA, INDC(NDS)-0833, 2021).", "Spin–orbit coupling is left out, which can move the gradients at and beside Ce and U. In our tests it moved some heavy elements' by next to nothing, and Bi's in Bi₂Se₃ by over half.", "The gradients are those of the magnetic state, whose order, uneven filling of the orbitals or slight distortion can give a site a gradient or an asymmetry that the structure's symmetry forbids. Where it makes a site's atoms differ, the largest is given. An NQR line leaves out the hyperfine field of that order, which would split it.", "The remaining notes are on the crystal's structure and ground state.", "r²SCAN leaves the 4f electron of trivalent Ce at the Fermi level, which can make an insulator a metal. A partly filled 4f shell has several states in r²SCAN, and a calculation can end in one that is up to 0.1 eV per atom above the lowest.", "A partly filled 5f shell has several states in r²SCAN, and a calculation can end in one that is up to 0.1 eV per atom above the lowest, with another gap and another ranking of the magnetic orders. In our tests, r²SCAN's volumes for metals with moments on uranium ran from 4% too small to 7% too large. In our tests against measurement, r²SCAN bound U₂N₃ too strongly, by 0.12 to 0.15 eV per atom, though it had UN's formation energy right.", "r²SCAN can give a metal moments that are too large, or that the real one lacks, and can choose the wrong order."], "caution": "Some of these results are doubtful; see the notes after them.", "structure": {"cell": {"a": 6.185, "c": 5.45}, "sites": [["Li", "6k", 0.3243, 0, 0.3972], ["Ce", "2c", "1/3", "2/3", 0], ["U", "1a", 0, 0, 0], ["N", "6k", 0.3125, 0, 0.7736]], "relaxed_in": "r²SCAN", "starting_structure": "a calculated one, made by putting other elements into a structure from the Materials Project or the Crystallography Open Database and relaxing it with the learned potential PET-OMat"}, "values": {"sites": {"Li": {"Vzz_1e21_V_per_m2": -0.14, "asymmetry": 0.63, "isotope": "7Li", "quadrupole_coupling_size_MHz": 0.133, "highest_NQR_line_MHz": 0.071}, "Ce": {"Vzz_1e21_V_per_m2": null}, "U": {"Vzz_1e21_V_per_m2": null}, "N": {"Vzz_1e21_V_per_m2": 0.73, "asymmetry": 0.64, "Vzz_axis": "at 14° to its shortest bond (to Li)", "isotope": "14N", "quadrupole_coupling_size_MHz": 0.361, "highest_NQR_line_MHz": 0.328}}}, "ground_state": {"method": "r²SCAN", "program": "dft", "energy_above_hull_meV_per_atom": 0, "magnetic_order": "antiferromagnetic"}, "notes_on_the_results": {"notes": ["In 10²¹ V/m², Vzz comes out as +14.9 (asymmetry 0.00) at Ce and +25.7 (asymmetry 0.00) at U. That isn't given as a value, since the f shell may be partly filled, and this calculation can't be relied on for which of its orbitals are filled.", "By Löwdin's projections, N's p orbital along the axis of Vzz holds 1.43 electrons, and the two across it 1.44 each on average. These counts move charge from anions to cations, so they compare only between sites with like neighbours, and to about 0.03 electron. In our tests an imbalance of under 0.2 electron followed the gradient poorly.", "At Li, a coarser mesh of k-points may change the gradient by up to a quarter, or by 0.04 × 10²¹ V/m² where it is small.", "The remaining notes are on the crystal's structure and ground state.", "The ground state's moments on uranium are the spins alone, without the orbital moments that spin–orbit coupling brings. The real moments on uranium, and their order, may be quite different, and in many such metals they vanish.", "The ground state's Fermi level lies about 0.1 eV above a gap of about 0.4 eV, with 2 electrons between them for every 30 atoms, and about 0.2 eV below a gap of about 0.4 eV, with 2 holes between them for every 30 atoms. DFT can miss strong correlation in the 5f bands of uranium, so the real states at the Fermi level may be quite different."]}, "run_times": {"this_property": ["r²SCAN single point with electric field gradients, 2 runs (30 atoms, spin-polarised): 37 s (196 k-points) and 66 s (405 k-points) on 16 vCPUs (Intel Xeon).", "r²SCAN single point (30 atoms, 320 k-points, spin-polarised): 68 s on 16 vCPUs (Intel Xeon).", "Together these used 46 vCPU-minutes."]}}